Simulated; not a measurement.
{"material": "amorphous SiO₂/largely crystalline HfO₂ with an oxide layer of 75% Ca and 25% W", "family": "dipole layers between amorphous silica and largely crystalline hafnia", "design": {"dopant": "W", "codopant": "Ca", "share": 75}, "added_cations_1e14_per_cm2": {"Ca": 5.44, "W": 1.81}, "method": "Learned potentials made this structure. NEP89 quenched the two films, and PET-MAD relaxed them, and then, with every mass set to 25 u, melted the middle of the stack at 5000 K, held it at 3200 K for 4.5 ps, cooled it to 1400 K in 9 ps and then to 100 K, and relaxed it. r²SCAN at 500 eV (PAW, Γ point, dipole correction) then relaxed it for up to 12 steps, towards 0.12 eV/Å. Atoms tagged 0 stayed where the potentials put them, and those tagged 2 moved as one body. The undoped stacks' and crystalline oxides' values were calculated beforehand in the DFT code, with the same PAW files. A threshold shift is the vacuum step of a blank, which is the same stack with a layer of HfO₂, less this stack's.", "check_against_measurements": "This method missed its check: for six elements, differences between mean shifts were 0.32 V off, where 0.25 was allowed and predicting no change gives 0.44. That supports a large change's direction, and not its size. The other quantities are unchecked. No measured shift was compared for Ca. No measured shift was compared for W.", "limits": "There is no silicon channel, gate metal or fixed charge, and the layer was put at the interface by hand. The potentials have no explicit long-range electrostatics. PET-MAD's energies favour large dipoles more than r²SCAN's do, so it probably exaggerates differences between layers. The slab's free faces can set its gap. The melt's height is fixed by an assumed volume for each oxide, which the added thickness mostly repeats.", "note": "This is one small glass. Its step scatters from glass to glass by 0.6 to 1.2 V, depending on the layer, so only the mean of many is a prediction. A state's shares are as the DFT code divides it among the atoms, and another division would give other shares.", "zero_of_the_shifts": "The blank only adds HfO₂ to HfO₂, which should shift nothing, yet its vacuum step lies 0.26 ± 0.05 V from that of the stack with no layer, for an unknown cause. So the zero of these shifts is unsure by about that much, and those from the blank were mostly more negative than the measured ones.", "threshold_shift_of_all_cells_V": {"mean": -0.67, "standard_error": 0.084, "cells": 128, "mean_from_the_stack_with_no_layer": -0.406}, "r2SCAN": {"vacuum_step_hafnia_less_silica_eV": -1.294, "slab_gap_eV": 2.761, "highest_filled_state_shares": {"O": 0.93, "Si": 0.0, "Hf": 0.06, "Ca": 0.0, "W": 0.0}, "lowest_empty_state_shares": {"O": 0.39, "Si": 0.0, "Hf": 0.05, "Ca": 0.01, "W": 0.55}, "threshold_shift_V": -0.089, "largest_force_left_eV_per_angstrom": 0.105, "dopants": {"Ca": {"effective_coordination_number": 5.38, "oxygen_bond_angstrom": 2.385, "share_of_its_oxygens_on_Si": 0.5, "share_of_its_oxygens_on_Hf": 0.64}, "W": {"effective_coordination_number": 4.26, "oxygen_bond_angstrom": 1.813, "share_of_its_oxygens_on_Si": 0.11, "share_of_its_oxygens_on_Hf": 0.67}}, "Si_O_Si_bridges": 40, "oxygens_on_one_Si": 16, "O_O_bonds": 0}, "structure_from_the_learned_potentials": {"cell_angstrom": [10.5, 10.5, 29.0], "elements": "O O O O O O O O Si O Si O O O Si O Si O O Si O Si O O Si Si Si O O O Si O O O Si O Si O O O Si O O O O O O O O Si Si Si Si O Si O O O O Si O O Si O Si O Si O O O Si Si Hf O O Hf Hf O O O O Hf O O O O O Hf O Hf O O O O Hf O O Hf O Hf O Hf O O O O O O Hf O O O O Hf Hf Hf O Hf O O Hf O O O Hf O Hf O O O Hf Hf O O Hf O Hf O O O Hf O Hf O O Ca O O O O W O Ca Ca Ca O O Ca W O O O O Ca", "tags": "00101010110110110010100000011110010101010110100010100010111100111010101121212222121221211112112121121212221122221211212211212212212211211112121111111111111111111111", "positions_angstrom": [[5.346, 7.885, 5.454], [6.791, 5.822, 5.855], [6.636, 8.724, 9.47], [0.037, 2.566, 6.67], [1.684, 7.421, 16.151], [3.437, 4.273, 8.089], [8.417, 5.747, 12.481], [1.665, 0.792, 5.702], [3.863, 8.651, 11.298], [6.168, 0.731, 10.177], [1.586, 2.216, 6.464], [7.507, 4.78, 10.105], [10.388, 8.537, 11.06], [2.336, 8.826, 7.201], [7.231, 10.283, 9.36], [10.412, 3.323, 11.329], [7.77, 0.373, 6.303], [4.191, 5.452, 5.831], [9.304, 4.669, 16.911], [1.474, 7.513, 7.677], [4.621, 1.551, 12.253], [8.383, 5.905, 6.124], [7.542, 0.557, 7.899], [5.347, 9.317, 7.651], [9.937, 8.491, 5.914], [5.214, 8.133, 8.765], [2.143, 9.734, 5.84], [7.183, 8.158, 15.027], [4.695, 8.421, 12.626], [4.216, 7.809, 9.951], [9.516, 9.863, 11.478], [5.153, 6.782, 7.85], [8.458, 3.424, 7.99], [8.484, 9.488, 12.69], [2.932, 2.97, 8.904], [3.773, 10.186, 10.727], [5.375, 6.476, 6.253], [6.507, 0.461, 14.326], [8.534, 5.994, 7.75], [2.348, 8.136, 11.683], [9.028, 3.075, 6.492], [0.146, 5.738, 14.444], [10.06, 4.982, 9.37], [8.937, 9.77, 6.004], [1.008, 5.864, 11.326], [9.098, 7.178, 5.378], [3.725, 9.862, 5.399], [1.899, 6.135, 6.897], [8.638, 10.275, 10.175], [8.52, 4.809, 8.86], [7.373, 4.717, 11.757], [2.922, 4.879, 6.658], [5.168, 9.394, 6.022], [10.449, 7.977, 7.369], [0.396, 7.245, 15.044], [0.84, 8.941, 5.135], [7.9, 3.362, 12.559], [10.316, 0.699, 12.013], [1.888, 3.716, 9.89], [0.36, 2.183, 12.416], [6.382, 10.398, 5.589], [2.355, 1.893, 7.851], [1.111, 7.479, 10.85], [4.039, 2.186, 9.761], [3.306, 1.662, 13.298], [8.192, 1.866, 5.795], [4.672, 1.035, 10.701], [2.261, 3.598, 5.867], [1.528, 7.351, 9.283], [8.988, 4.465, 5.64], [0.599, 4.491, 10.46], [8.634, 3.145, 16.757], [3.905, 2.414, 23.439], [1.577, 5.879, 18.165], [2.616, 4.167, 23.809], [3.07, 9.549, 19.827], [1.239, 4.166, 22.34], [0.117, 9.416, 22.043], [7.897, 5.909, 21.849], [7.892, 9.411, 21.848], [1.456, 7.692, 20.05], [3.902, 9.414, 23.44], [1.776, 2.307, 18.218], [5.37, 5.915, 22.042], [5.056, 7.664, 23.861], [9.775, 7.49, 16.235], [2.643, 9.414, 21.857], [7.993, 6.664, 16.605], [7.522, 5.574, 15.067], [3.146, 2.382, 19.769], [8.963, 10.377, 15.474], [7.861, 7.663, 23.801], [9.87, 9.471, 18.142], [6.714, 7.541, 20.129], [1.239, 7.667, 22.341], [1.82, 4.174, 16.272], [2.611, 0.664, 23.811], [5.547, 3.938, 18.229], [6.864, 5.701, 18.132], [3.907, 5.914, 23.437], [6.872, 8.186, 17.586], [6.49, 4.166, 22.334], [7.382, 2.865, 17.816], [10.302, 7.667, 23.865], [5.058, 4.165, 23.862], [2.613, 7.667, 23.813], [1.506, 0.62, 20.201], [4.506, 2.266, 18.212], [9.15, 9.414, 23.432], [2.647, 5.918, 21.856], [0.12, 2.417, 22.043], [5.366, 9.416, 22.044], [6.76, 4.07, 20.177], [9.152, 2.415, 23.433], [3.059, 5.722, 16.374], [0.572, 4.031, 18.15], [5.053, 0.666, 23.864], [9.0, 4.488, 14.01], [7.86, 0.667, 23.797], [10.3, 0.665, 23.861], [0.402, 0.643, 18.493], [6.808, 0.79, 20.192], [7.863, 4.168, 23.81], [4.008, 0.687, 20.242], [6.483, 0.666, 22.332], [7.894, 2.423, 21.849], [0.576, 7.894, 18.05], [0.122, 5.917, 22.048], [10.304, 4.164, 23.863], [2.007, 2.101, 12.376], [1.237, 0.666, 22.339], [9.152, 5.913, 23.435], [3.049, 0.452, 14.297], [9.404, 4.087, 19.525], [6.486, 7.666, 22.331], [4.098, 4.383, 19.615], [2.818, 5.979, 19.803], [5.865, 4.899, 12.275], [8.123, 2.982, 15.252], [2.645, 2.412, 21.857], [8.168, 5.647, 19.752], [5.367, 2.416, 22.044], [7.98, 2.292, 19.804], [9.917, 2.289, 17.356], [3.478, 6.223, 14.536], [1.997, 4.519, 13.684], [4.198, 6.639, 17.907], [3.722, 2.978, 14.158], [9.434, 0.986, 19.742], [1.899, 9.577, 18.133], [7.787, 9.757, 14.398], [4.629, 4.405, 16.553], [2.783, 8.703, 14.118], [8.136, 9.5, 19.569], [5.745, 6.616, 13.657], [1.573, 4.18, 20.114], [4.093, 7.633, 20.168], [6.126, 2.746, 13.777], [5.473, 7.745, 18.694], [0.618, 8.332, 13.941], [4.793, 9.354, 18.495], [0.04, 3.001, 13.78], [9.304, 6.932, 18.765], [3.249, 2.328, 16.298]]}, "structure_after_r2SCAN": {"cell_angstrom": [10.5, 10.5, 29.0], "elements": "O O O O O O O O Si O Si O O O Si O Si O O Si O Si O O Si Si Si O O O Si O O O Si O Si O O O Si O O O O O O O O Si Si Si Si O Si O O O O Si O O Si O Si O Si O O O Si Si Hf O O Hf Hf O O O O Hf O O O O O Hf O Hf O O O O Hf O O Hf O Hf O Hf O O O O O O Hf O O O O Hf Hf Hf O Hf O O Hf O O O Hf O Hf O O O Hf Hf O O Hf O Hf O O O Hf O Hf O O Ca O O O O W O Ca Ca Ca O O Ca W O O O O Ca", "tags": "00101010110110110010100000011110010101010110100010100010111100111010101121212222121221211112112121121212221122221211212211212212212211211112121111111111111111111111", "positions_angstrom": [[5.346, 7.885, 5.454], [6.791, 5.822, 5.855], [6.635, 8.712, 9.462], [0.037, 2.566, 6.67], [1.561, 7.355, 16.019], [3.437, 4.273, 8.089], [8.364, 5.677, 12.422], [1.665, 0.792, 5.702], [3.828, 8.645, 11.267], [6.16, 0.706, 10.166], [1.586, 2.216, 6.464], [7.461, 4.775, 10.056], [10.343, 8.488, 11.016], [2.336, 8.826, 7.201], [7.223, 10.27, 9.336], [10.399, 3.312, 11.334], [7.77, 0.373, 6.303], [4.191, 5.452, 5.831], [9.16, 4.573, 16.766], [1.474, 7.513, 7.677], [4.574, 1.49, 12.218], [8.383, 5.905, 6.124], [7.542, 0.557, 7.899], [5.347, 9.317, 7.651], [9.937, 8.491, 5.914], [5.214, 8.133, 8.765], [2.143, 9.734, 5.84], [7.075, 8.094, 14.921], [4.638, 8.432, 12.611], [4.217, 7.786, 9.946], [9.47, 9.81, 11.422], [5.153, 6.782, 7.85], [8.458, 3.424, 7.99], [8.38, 9.436, 12.582], [2.932, 2.97, 8.904], [3.744, 10.164, 10.654], [5.375, 6.476, 6.253], [6.424, 0.421, 14.239], [8.534, 5.994, 7.75], [2.311, 8.145, 11.647], [9.028, 3.075, 6.492], [0.062, 5.662, 14.329], [10.05, 4.975, 9.378], [8.937, 9.77, 6.004], [1.004, 5.842, 11.318], [9.098, 7.178, 5.378], [3.725, 9.862, 5.399], [1.899, 6.135, 6.897], [8.648, 10.256, 10.107], [8.52, 4.809, 8.86], [7.305, 4.666, 11.694], [2.922, 4.879, 6.658], [5.168, 9.394, 6.022], [10.449, 7.977, 7.369], [0.285, 7.175, 14.907], [0.84, 8.941, 5.135], [7.822, 3.296, 12.466], [10.264, 0.639, 11.97], [1.876, 3.693, 9.893], [0.302, 2.115, 12.386], [6.382, 10.398, 5.589], [2.355, 1.893, 7.851], [1.084, 7.454, 10.832], [4.044, 2.184, 9.748], [3.248, 1.616, 13.233], [8.192, 1.866, 5.795], [4.656, 1.005, 10.661], [2.261, 3.598, 5.867], [1.525, 7.329, 9.275], [8.988, 4.465, 5.64], [0.59, 4.47, 10.457], [8.47, 3.055, 16.639], [3.73, 2.34, 23.3], [1.416, 5.794, 18.019], [2.441, 4.093, 23.67], [2.899, 9.459, 19.687], [1.065, 4.092, 22.201], [-0.057, 9.342, 21.904], [7.722, 5.835, 21.71], [7.717, 9.337, 21.709], [1.287, 7.609, 19.908], [3.727, 9.34, 23.301], [1.607, 2.22, 18.08], [5.196, 5.841, 21.903], [4.881, 7.59, 23.722], [9.648, 7.407, 16.082], [2.469, 9.34, 21.718], [7.862, 6.601, 16.496], [7.401, 5.497, 14.969], [2.975, 2.281, 19.635], [8.891, 10.291, 15.331], [7.687, 7.589, 23.662], [9.701, 9.372, 18.035], [6.545, 7.472, 19.994], [1.064, 7.593, 22.202], [1.683, 4.085, 16.136], [2.436, 0.59, 23.672], [5.378, 3.859, 18.122], [6.685, 5.629, 18.004], [3.733, 5.84, 23.298], [6.696, 8.114, 17.457], [6.316, 4.092, 22.196], [7.214, 2.785, 17.688], [10.128, 7.593, 23.726], [4.883, 4.091, 23.723], [2.439, 7.593, 23.674], [1.342, 0.529, 20.054], [4.342, 2.188, 18.096], [8.976, 9.34, 23.293], [2.473, 5.844, 21.717], [-0.055, 2.342, 21.904], [5.192, 9.342, 21.906], [6.593, 3.994, 20.043], [8.977, 2.341, 23.294], [2.918, 5.628, 16.242], [0.416, 3.949, 18.01], [4.879, 0.591, 23.725], [8.914, 4.412, 13.943], [7.686, 0.593, 23.658], [10.126, 0.591, 23.722], [0.228, 0.554, 18.352], [6.646, 0.729, 20.05], [7.688, 4.093, 23.671], [3.839, 0.593, 20.103], [6.309, 0.592, 22.193], [7.719, 2.349, 21.71], [0.418, 7.81, 17.897], [-0.052, 5.843, 21.909], [10.13, 4.09, 23.724], [1.947, 2.033, 12.316], [1.062, 0.592, 22.2], [8.977, 5.839, 23.296], [2.974, 0.42, 14.244], [9.221, 4.012, 19.381], [6.311, 7.592, 22.192], [3.92, 4.306, 19.495], [2.639, 5.896, 19.671], [5.797, 4.847, 12.208], [7.974, 2.896, 15.133], [2.471, 2.338, 21.718], [7.99, 5.57, 19.616], [5.193, 2.342, 21.905], [7.83, 2.216, 19.672], [9.742, 2.19, 17.234], [3.355, 6.146, 14.416], [1.919, 4.457, 13.55], [4.04, 6.566, 17.757], [3.646, 2.943, 14.072], [9.278, 0.909, 19.609], [1.733, 9.49, 17.986], [7.679, 9.694, 14.286], [4.48, 4.319, 16.439], [2.675, 8.666, 14.072], [7.95, 9.44, 19.436], [5.626, 6.558, 13.58], [1.388, 4.113, 19.974], [3.934, 7.536, 20.039], [6.042, 2.723, 13.718], [5.302, 7.662, 18.555], [0.513, 8.271, 13.815], [4.608, 9.265, 18.346], [-0.045, 2.895, 13.758], [9.129, 6.814, 18.575], [3.104, 2.236, 16.183]]}, "run_times": ["melt and quench of 2 cells with the learned potential PET-MAD, 64 runs (164 atoms): 2,000 to 4,723 s each on 4 vCPUs (AMD EPYC, Intel Xeon).", "r²SCAN relaxation, 128 runs (164 atoms): 108 to 701 s each on 16 vCPUs (AMD EPYC, Intel Xeon).", "HSE06 single point, 4 runs (164 atoms): 412 to 460 s each on 16 vCPUs (AMD EPYC)."]}